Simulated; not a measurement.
{"formula": "Ag2Sn3Se8", "space_group": "C2/m", "property": "orbital make-up of the electronic states", "method": {"name": "r²SCAN+rVV10, with Löwdin's projections of the states", "program": "our DFT code", "known_error": "In our tests on 61 crystals, our DFT code and VASP agreed within 0.05 eV on a centre and 1 point on a share nine times in ten, but another choice of orbitals often changes a share by 10 to 60% of itself, and typically moves a centre by 0.1 eV, or by 0.3 for an early metal's d and 0.7 for a metal's p."}, "notes": ["Our DFT code projects the states on free atoms' orbitals, made orthogonal by Löwdin's method, and our own script averages over energy, so counts and shares are approximate.", "A shell's centre is the mean energy of the middle 80% of its filled states, over all its element's atoms, and its marks are the means around their 10% and 90% points. Its count includes its share of the bonds, so a formally empty shell has one too.", "Energies are from the Fermi level, and states are counted down to −12 eV, or −17 for Sn 5s, Sn 5p and Se 4p. A shell may have gaps between its marks, so its centre is a mean and needn't be a level. Weight in a distant band can pull a mark far out, and the centre too.", "Densities of states are of both spins, and are converged to about 5%, except beside narrow peaks and in dips. Those at the Fermi level are averaged over about 0.1 eV, so beside a steep edge they take in its tail.", "The rest of the states lies in shells that aren't named, such as most elements' outer s, or in no orbital, as between the atoms. Most metals' empty p shells aren't projected on, so their neighbours' counts and shares take in part of that weight.", "These states are calculated without spin–orbit coupling, which would split Se 4p and Sn 5p."], "structure": {"cell": {"a": 12.834, "b": 7.585, "c": 6.916, "beta": 98.38}, "sites": [["Ag", "4i", 0.2854, 0, 0.9409], ["Sn", "2a", 0, 0, 0], ["Sn", "4h", 0, 0.2525, 0.5], ["Se", "4i", 0.1204, 0, 0.3544], ["Se", "4i", 0.3804, 0, 0.6189], ["Se", "8j", 0.1301, 0.2328, 0.8527]], "relaxed_in": "r²SCAN+rVV10", "starting_structure": "a calculated one from the Alexandria database"}, "values": {"filled_shells": {"Ag 4d": {"electrons_per_atom": 9.7, "centre_eV": -4.01, "lower_mark_eV": -4.9, "upper_mark_eV": -2.2}, "Sn 5s": {"electrons_per_atom": 1.3, "centre_eV": -7.81, "lower_mark_eV": -13.6, "upper_mark_eV": -4.8}, "Sn 5p": {"electrons_per_atom": 2.1, "centre_eV": null, "lower_mark_eV": null, "upper_mark_eV": -1.9}, "Se 4p": {"electrons_per_atom": 4.5, "centre_eV": -2.45, "lower_mark_eV": -5.6, "upper_mark_eV": -0.5}}, "states_at_the_fermi_level_per_eV_per_atom": 0.3, "mean_states_per_eV_per_atom_in_ranges_from_the_fermi_level": {"−1.5 to 0 eV": 0.77, "−0.3 to 0 eV": 0.44, "0 to 0.3 eV": 0.25, "0 to 1.5 eV": 0.22}, "shares_at_the_fermi_level_percent": {"Se 4p": 82, "Ag 4d": 12, "Sn 5p": 2, "Sn 5s": 1, "the rest": 3}, "states_at_the_fermi_level_per_eV_per_atom_of_its_element": {"Ag 4d": 0.24, "Sn 5s": 0.011, "Sn 5p": 0.023, "Se 4p": 0.4}}, "ground_state": {"method": "r²SCAN+rVV10", "program": "our DFT code", "energy_above_hull_meV_per_atom": 92, "magnetic_order": "none"}, "notes_on_the_results": {"notes": ["Part of Sn 5p lies far down, among the s bands, which pull its lower mark down to −13.1 eV, and can pull its centre too, which comes out at −5.44 eV, so neither is given as a value.", "Within 1.5 eV of the Fermi level the density of states, per eV and atom and averaged over about 0.1 eV, is highest (0.99) at −0.70 eV. Within 1.5 eV of the Fermi level it is lowest (0.10) at +0.85 eV."]}, "run_times": {"this_property": ["Our DFT code, r²SCAN+rVV10 single point with density of states (13 atoms, 180 k-points, 10×10×10 k-mesh for the density of states): 69 s on 16 vCPUs (AMD EPYC)."]}}